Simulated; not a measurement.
{"formula": "ScMnPd2", "space_group": "P4/mmm", "property": "plasma frequency and Fermi velocity", "method": {"name": "r²SCAN", "program": "The DFT code and BoltzTraP2 26.3.1", "known_error": "In our tests on 28 metals, its plasma frequencies missed the measured ones by 13% in the median and were mostly too high, most of all in the magnets Fe and FeSn, at 1.7 and 2.6 times the measured."}, "notes": ["BoltzTraP2 interpolated the bands from 972 irreducible k-points. The sums over the Fermi surface are at 300 K, without spin–orbit coupling. The plasma frequency is Drude's, unscreened. All electrons are taken to have one mean free path λ, which isn't calculated. Correlations that make electrons heavier are left out.", "These are the figures of the magnetic order that is given, and can change much with that order.", "The remaining notes are on the crystal's structure and ground state.", "r²SCAN can give a metal moments that are too large, or that the real one lacks, and can choose the wrong order."], "structure": {"cell": {"a": 4.27, "c": 3.535}, "sites": [["Sc", "1a", 0, 0, 0], ["Mn", "1c", 0.5, 0.5, 0], ["Pd", "2e", 0, 0.5, 0.5]], "relaxed_in": "r²SCAN", "starting_structure": "a calculated one from the Alexandria database"}, "values": {"plasma_frequency_eV": 4.44, "rms_fermi_velocity_1e5_m_per_s": 4.94, "resistivity_times_mean_free_path_1e-16_ohm_m2": 13.2, "lowest_plasma_frequency_eV": 3.79, "highest_plasma_frequency_eV": 5.51, "resistivity_times_mean_free_path_along_best_axis_1e-16_ohm_m2": 9.5, "resistivity_times_mean_free_path_along_worst_axis_1e-16_ohm_m2": 16.3}, "ground_state": {"method": "r²SCAN", "program": "dft", "energy_above_hull_meV_per_atom": 14, "magnetic_order": "antiferromagnetic"}, "notes_on_the_results": {"notes": ["The plasma frequency is 3.79 eV in the ab plane and 5.51 along c, with a root mean square of 4.44. On their own k-mesh, these sums have 0.50 states per eV and atom at the Fermi level.", "The resistivity times λ is 16.3 × 10⁻¹⁶ Ω m² in the ab plane and 9.50 along c, with a harmonic mean of 13.2."]}, "run_times": {"this_property": ["r²SCAN single point with band energies, 8 runs (8 atoms, 1,620 k-points, spin-polarised): from 17 s (bands at 165 k-points) to 72 s (bands at 486 k-points) on 16 vCPUs, summing to 4.2 min.", "BoltzTraP2, band interpolation and Boltzmann transport, 4 runs (8 atoms, 14 bands): from 8 s (74 irreducible k-points) to 23 s (972 irreducible k-points) on 4 vCPUs (AMD EPYC), summing to 53 s.", "Together these used 70 vCPU-minutes."]}}